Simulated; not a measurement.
{"formula": "KBO2", "space_group": "R-3c", "property": "relaxed structure and ground state", "method": {"name": "PBE", "program": "dft", "in_general": "The crystal is relaxed with density functional theory in a plane-wave PAW code, using PBE, a GGA functional, with spin. DFT starts from a learned potential's guess (PET-MAD or PET-OMat) where that lies near the starting structure, and from the starting structure too where the guess goes far. A few collinear magnetic orders are tried wherever a moment survives, and the relaxation keeps the starting symmetry unless such an order lowers it. All this is at 0 K, for perfectly ordered crystals, without zero-point energy, spin–orbit coupling, a Hubbard U or long-range dispersion forces."}, "values": {"volume_Å3_per_atom": 15.05, "density_g_per_cm3": 2.26, "formation_energy_eV_per_atom": -2.295, "band_gap_eV": 4.12, "least_direct_gap_eV": 4.12, "magnetic_order": "none"}, "structure": {"cell": {"a": 12.868, "c": 7.555}, "sites": [["K", "18e", 0.4399, 0, 0.25], ["B", "18e", 0.1129, 0, 0.25], ["O", "18e", 0.2158, 0, 0.25], ["O", "18e", 0.8917, 0, 0.25]], "relaxed_in": "PBE", "starting_structure": "a measured one from the Crystallography Open Database", "before_relaxation": {"space_group": "R-3c", "cell": {"a": 12.76, "c": 7.34}, "sites": [["K", "18e", 0.4387, 0, 0.25], ["B", "18e", 0.1111, 0, 0.25], ["O", "18e", 0.2157, 0, 0.25], ["O", "18e", 0.8916, 0, 0.25]]}}, "measured": ["Measured at an unlisted temperature: a = 12.760 Å and c = 7.340 Å (Schneider and Carpenter, Acta Crystallographica B 26, 1189, 1970; COD 2106433). The relaxed volume is 4.7% larger. In the measured cell, the relaxed fractional coordinates put every atom within 0.03 Å of its measured place."], "notes_on_the_results": {"notes": ["Relaxed KBO₂: space group R-3c, 24 atoms in the primitive cell, 15.05 Å³ per atom, 2.26 g/cm³", "Neighbours: K has 7 O at 2.81 to 2.90 Å. B has 3 O (1 at 1.32 and 2 at 1.42 Å). O1 has 1 B at 1.32 Å and 5 K (2 at 2.82, 1 at 2.88 and 2 at 2.90 Å). O2 has 2 B at 1.42 Å (124° apart) and 2 K at 2.81 Å. The shortest K–B distance is 3.14 Å and K–K 3.46 Å.", "Formation energy: −2.295 eV per atom, from bcc K (space group Im-3m), α-rhombohedral B (space group R-3m) and O₂ molecules.", "Magnetism: no moments survive from a start with parallel spins.", "Band gap (PBE): 4.12 eV, direct, at Γ."]}, "run_times": {"this_calculation": ["PBE single point, 2 runs (24 atoms): 11 s (28 k-points, spin-polarised) and 13 s (5×5×5 k-mesh) on 4 vCPUs (AMD EPYC).", "PBE relaxation (24 atoms, 28 k-points, 10 steps): 19 s on 4 vCPUs (AMD EPYC).", "PBE single point with band energies (24 atoms, 3×3×3 k-mesh, bands at 44 k-points): 6 s on 16 vCPUs (AMD EPYC).", "PBE single point with band energies (24 atoms, 3×3×3 k-mesh, bands at 9 k-points): 9 s on 4 vCPUs (AMD EPYC).", "Together these used 5.1 vCPU-minutes."]}}